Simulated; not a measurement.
{"formula": "Y4Ga12Al", "space_group": "Im-3m", "property": "optical response and colour of a metal", "method": {"name": "r²SCAN", "program": "dft", "known_error": "In our tests on 21 metals, its reflectance near 633 nm missed the measured one by 4 percentage points in the median, but by 19 to 28 in copper, TiN and AuAl₂, and in an earlier test by 38 in VN."}, "notes": ["The spectrum is that of independent particles, without local fields or spin–orbit coupling. The free electrons' damping isn't calculated, but taken as 0.1 eV. The transitions between bands are smeared by 0.1 eV, and their lifetimes, which would smooth peaks and dips, are left out.", "A reflectance is a flat surface's at normal incidence, and the colour is that of its mirror reflection in daylight. They and ε are means over polarisations. The film is free-standing and has that mean ε, and the sunlight is AM1.5G. The sphere is far smaller than the wavelength, and a value for a range is a mean over photon energy.", "The lowest plasmon is taken as the first energy at which ε₁ rises through zero with an ε₂ under 2, or under 5 if that zero is sharp. The strongest peak of energy loss can lie far higher. Over 8 eV ε₁ often grazes zero, so the plasmon can be many eV wide, and another zero could have counted. Its energy hasn't been tested against measurement."], "values": {"unscreened_plasma_energy_of_free_electrons_eV": 4.78, "lowest_plasmon_eV": 14.13, "interband_onset_eV": null, "reflectance_percent": {"450 nm": 67, "550 nm": 73, "633 nm": 72, "650 nm": 72}, "permittivity_at_633_nm": {"ε1": -17, "ε2": 32}, "interband_ε2": {"0.5 eV": 111, "0.75 eV": 60, "1 eV": 55, "1.25 eV": 54, "1.5 eV": 49, "2 eV": 31, "3 eV": 15, "5 eV": 6.7}, "plasmonic_quality_−ε1/ε2_at_633_nm": 0.53, "colour_CIELAB": {"L*": 88, "a*": 0, "b*": 3, "C*": 3}, "sunlight_absorbed_by_an_opaque_piece_percent": 28, "daylight_through_a_10_nm_film_percent": 14, "absorption_of_a_small_sphere_in_water_um2_per_um3": {"400 to 700 nm": 11, "700 to 1350 nm": 2.7}, "mean_interband_ε2_from_800_to_2500_nm": 59}, "structure": {"cell": {"a": 8.659}, "sites": [["Y", "8c", 0.25, 0.25, 0.25], ["Ga", "12d", 0.25, 0, 0.5], ["Ga", "12e", 0.31, 0, 0], ["Al", "2a", 0, 0, 0]], "relaxed_in": "r²SCAN", "starting_structure": "a calculated one from the Alexandria database"}, "ground_state": {"method": "r²SCAN", "program": "dft", "energy_above_hull_meV_per_atom": 39, "magnetic_order": "none"}, "notes_on_the_results": {"notes": ["With the transitions between bands, the lowest plasmon lies at 14.13 eV, where the mean ε₁ rises through zero and ε₂, with the free electrons' part, is 0.12.", "The mean ε₂ of the transitions between bands is already over 1 at 0.3 eV, the lowest energy that is looked at, so no onset is given. A clear window, in which it stays under 1 just above the plasmon, is looked for only where the plasmon lies under 5 eV.", "The absorption of a small sphere of it in water has no strong, clear peak between 0.5 and 5 eV, but rises to 76 μm² per μm³ by 5 eV. The sphere's plasmon needs ε₁ near −3.5 and a small ε₂."]}, "run_times": {"this_property": ["r²SCAN single point with independent-particle optics (17 atoms, 6×6×6 k-mesh, 217 bands, k·p interpolation between the k-points): 86 s on 4 vCPUs (AMD EPYC)."]}}